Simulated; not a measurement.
{"film": "amorphous In–Ga–Zn oxide (In:Ga:Zn = 4:1:1)", "defect": "an added water molecule", "method": "Plane-wave PAW DFT in our DFT code, at the one k-point (¼, ¼, ¼) and at the film's own fixed lattice. r²SCAN found the structures, with the middle of a smooth cutoff at 330 eV in the searches and then at 540 eV. HSE06, DD-PBE0 and HISS are single points at those structures, at 510 eV. DD-PBE0 has 1/ε∞ = 0.257 of exact exchange, by the film's calculated ε∞, and HISS is a double range-separated hybrid. An even number of electrons was relaxed without spin, and then tested for a lower magnetic state in r²SCAN, but not in the hybrids. \"HSE06, relaxed\" is no single point, but has each structure converged again in HSE06. At each charge DFT relaxed starting structures about the site. Where a first round of those gave a form of the wanted sort, with an even number of electrons, a learned potential proposed more. The lowest form of that sort was taken, which needn't be the lowest in the cell. Where hops were searched, it then settled, step by step, into any lower minimum that it reaches with its charge kept, either over less than 0.2 eV or, if that minimum is no hop away, by a way no higher than its lowest hop. The film wasn't annealed about it. Only the neutral molecule was searched, whole or split into two hydroxyls. For those, each H in turn was also tried on every O within 6 Å of the chosen one, so they needn't be neighbours. The first starts lay within about 3.5 Å of the chosen O, and were followed wherever they relaxed to. No dispersion correction was added, which would lower a molecule's energy in the film. Its turning and rattling are treated as harmonic vibrations, which is crude in a wide void. A formation energy counts from the free molecule at rest. A site that has no such form, as one that traps nothing, has no value. Two sites that lead to one form count once. Each quantity is over the sites that have it in all the methods shown, if there are at least four, and a method that lacks over a fifth of its sites isn't shown. Any groups are by the metals about the defect's anion, or for a level or a filling about the O that was taken out.", "film's_making": "The film is modelled by 7 cubic, periodic and stoichiometric cells of 174 atoms, with no surface and no hydrogen of their own. A learned potential cooled each from a melt, at 10 K/ps from 1,900 to 700 K, at no pressure. 1 more of this film's cells was dropped for beginning to crystallise. r²SCAN relaxed the cells to zero pressure, though a cube keeps a shear stress of about 1 GPa, and aged them: it put a vacancy (neutral, and +2) or a proton at each O, or a hydride beside each metal atom, relaxed, undid that and relaxed again, and kept any form that was over 0.04 eV lower with no O–O or metal–metal bond. A wider search can still find lower ones. A sputtered or ALD film isn't made so, and its structure may differ.", "known_errors": {"levels": "At 30 sites of ten such defects in three compositions, r²SCAN's search was repeated with up to twice the starts and other random shakes. Of their 55 forms, 51 kept their energy within 0.05 eV. The other four differed by 0.3 to 0.5 eV (20 to 35% of r²SCAN's mean gap), two each way, so a search can miss a lower form. In cells four times as large, relaxed again in r²SCAN at the lower cutoff and with no new search, 55 formation energies moved by 0.13 eV, and 39 levels by 0.12 (root mean squares; both about 9% of that gap). Those of charged added O, of two holes and of two trapped electrons moved by up to 0.5. At the same structures, 16 r²SCAN levels differed in VASP by 0.04 eV, and 47 formation energies by 0.08 (root mean squares; 3 and 6% of that gap)."}, "lab_check": {"levels": "No energy or level of this defect in an amorphous film was compared with a measurement, so those and their trends with composition are unchecked. In crystals, the enthalpies of making Zn(OH)₂, GaOOH and In(OH)₃ from their metals' oxides and water vapour were compared with measured ones, at 298 K and with r²SCAN's harmonic modes. HSE06's were 20% off (0.14 eV for each H₂O; a root mean square), within our bar of 0.2 eV, DD-PBE0's 19%, HISS's 18% and r²SCAN's 6%. HSE06's changes between metals were off by 97% of the measured changes (0.2 eV), which misses our bar of 50%, mostly as it binds GaOOH's water too weakly. The other hybrids' were about as far off, and r²SCAN's by 25%."}, "density_g/cm³": 6.37, "sites": "7 in 7 cells, each an O that was chosen beside its cell's widest void", "mean_gap_eV": {"r²SCAN": 1.17, "HSE06": 2.21, "DD-PBE0": 2.96, "HISS": 3.11, "HSE06, relaxed": 2.28}, "the formation energy at charge 0, as two hydroxyls, in eV": {"sites": 6, "mean": {"r²SCAN": -1.4, "HSE06": -1.16, "DD-PBE0": -1.19, "HISS": -1.45, "HSE06, relaxed": -1.14}, "standard_deviation": {"r²SCAN": 0.37, "HSE06": 0.44, "DD-PBE0": 0.44, "HISS": 0.57, "HSE06, relaxed": 0.43}, "least": {"r²SCAN": -2.03, "HSE06": -1.93, "DD-PBE0": -1.96, "HISS": -2.32, "HSE06, relaxed": -1.89}, "most": {"r²SCAN": -1.03, "HSE06": -0.75, "DD-PBE0": -0.77, "HISS": -0.84, "HSE06, relaxed": -0.73}}, "the formation energy at charge 0, as a whole molecule, in eV": {"sites": 6, "mean": {"r²SCAN": -0.8, "HSE06": -0.48, "DD-PBE0": -0.5, "HISS": -0.6, "HSE06, relaxed": -0.48}, "standard_deviation": {"r²SCAN": 0.27, "HSE06": 0.28, "DD-PBE0": 0.28, "HISS": 0.31, "HSE06, relaxed": 0.28}, "least": {"r²SCAN": -1.25, "HSE06": -0.92, "DD-PBE0": -0.94, "HISS": -1.01, "HSE06, relaxed": -0.92}, "most": {"r²SCAN": -0.56, "HSE06": -0.16, "DD-PBE0": -0.18, "HISS": -0.2, "HSE06, relaxed": -0.17}}, "the energy of the lowest two hydroxyls over the lowest whole molecule's, in eV": {"sites": 7, "mean": {"r²SCAN": -0.67, "HSE06": -0.71, "DD-PBE0": -0.72, "HISS": -0.82}, "standard_deviation": {"r²SCAN": 0.3, "HSE06": 0.35, "DD-PBE0": 0.35, "HISS": 0.49}, "least": {"r²SCAN": -1.1, "HSE06": -1.24, "DD-PBE0": -1.25, "HISS": -1.45}, "most": {"r²SCAN": -0.4, "HSE06": -0.24, "DD-PBE0": -0.24, "HISS": -0.09}}}